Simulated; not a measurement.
{"formula": "YIr3B2", "space_group": "P6/mmm", "property": "plasma frequency and Fermi velocity", "method": {"name": "r²SCAN", "program": "The DFT code and BoltzTraP2 26.3.1", "known_error": "In our tests on 28 metals, its plasma frequencies missed the measured ones by 13% in the median and were mostly too high, most of all in the magnets Fe and FeSn, at 1.7 and 2.6 times the measured."}, "notes": ["BoltzTraP2 interpolated the bands from 1054 irreducible k-points. The sums over the Fermi surface are at 300 K, without spin–orbit coupling. The plasma frequency is Drude's, unscreened. All electrons are taken to have one mean free path λ, which isn't calculated. Correlations that make electrons heavier are left out."], "values": {"plasma_frequency_eV": 4.37, "rms_fermi_velocity_1e5_m_per_s": 5.76, "resistivity_times_mean_free_path_1e-16_ohm_m2": 15.7, "lowest_plasma_frequency_eV": 3.37, "highest_plasma_frequency_eV": 5.88, "resistivity_times_mean_free_path_along_best_axis_1e-16_ohm_m2": 9.03, "resistivity_times_mean_free_path_along_worst_axis_1e-16_ohm_m2": 25.0}, "structure": {"cell": {"a": 5.444, "c": 3.125}, "sites": [["Y", "1a", 0, 0, 0], ["Ir", "3g", 0.5, 0, 0.5], ["B", "2c", "1/3", "2/3", 0]], "relaxed_in": "r²SCAN", "starting_structure": "a measured one from the Crystallography Open Database"}, "ground_state": {"method": "r²SCAN", "program": "dft", "energy_above_hull_meV_per_atom": 13, "magnetic_order": "none"}, "notes_on_the_results": {"notes": ["The plasma frequency is 3.37 eV in the ab plane and 5.88 along c, with a root mean square of 4.37.", "The resistivity times λ is 25.0 × 10⁻¹⁶ Ω m² in the ab plane and 9.03 along c, with a harmonic mean of 15.7.", "The remaining notes are on the crystal's structure and ground state.", "The crystal's relaxation began in space group C2/m with 6 atoms in the primitive cell, and ended within 0.03 Å of the higher symmetry of space group P6/mmm."]}, "run_times": {"this_property": ["r²SCAN single point with band energies, 3 runs (6 atoms, 540 k-points): from 9 s to 23 s (both of those: bands at 320 k-points) on 4 vCPUs, summing to 47 s.", "r²SCAN single point with band energies, 2 runs (6 atoms, 540 k-points): 11 s (bands at 1,054 k-points) and 16 s (bands at 413 k-points) on 16 vCPUs.", "BoltzTraP2, band interpolation and Boltzmann transport, 3 runs (6 atoms, 5 bands): from 8 s (168 irreducible k-points) to 12 s (1,054 irreducible k-points) on 4 vCPUs (Intel Xeon), summing to 29 s.", "Together these used 12 vCPU-minutes."]}}